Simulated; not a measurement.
{"formula": "C9H25NOPbSi2", "space_group": "P-1", "property": "orbital make-up of the electronic states", "method": {"name": "r²SCAN+rVV10, with Löwdin's projections of the states", "program": "our DFT code", "known_error": "In our tests on 61 crystals, our DFT code and VASP agreed within 0.05 eV on a centre and 1 point on a share nine times in ten, but another choice of orbitals often changes a share by 10 to 60% of itself, and typically moves a centre by 0.1 eV, or by 0.3 for an early metal's d and 0.7 for a metal's p."}, "notes": ["Our DFT code projects the states on free atoms' orbitals, made orthogonal by Löwdin's method, and our own script averages over energy, so counts and shares are approximate.", "A shell's centre is the mean energy of the middle 80% of its filled states, over all its element's atoms, and its marks are the means around their 10% and 90% points. Its count includes its share of the bonds, so a formally empty shell has one too.", "What a shell has below the lowest energy that is counted, as in the 2s bands of N, O and F, is left out, so its count can be short.", "Energies are from the valence-band top, and states are counted down to −12 eV, or −17 for Pb 6s. A shell may have gaps between its marks, so its centre is a mean and needn't be a level. Weight in a distant band can pull a mark far out, and the centre too.", "The shares of the highest filled and the lowest empty state are means over any states that are degenerate with them. Those within 0.3 eV can differ, since a flatter band nearby can outweigh that state.", "The rest of the states lies in shells that aren't named, such as most elements' outer s, or in no orbital, as between the atoms.", "These states are calculated without spin–orbit coupling, which would split Pb 6p.", "The remaining notes are on the crystal's structure and ground state.", "In a crystal of molecules, the gap in r²SCAN+rVV10 was typically 35 to 45% narrower than by G₀W₀ in our tests.", "With spin–orbit coupling a gap in r²SCAN+rVV10 is usually too narrow, so it needn't be nearer the real one than the gap without."], "structure": {"cell": {"a": 7.182, "b": 10.369, "c": 11.415, "alpha": 86.29, "beta": 70.69, "gamma": 70.79}, "sites": [["N", "2i", 0.1579, 0.285, 0.2795], ["H", "2i", 0.028, 0.933, 0.7854], ["H", "2i", 0.0421, 0.1865, 0.717], ["H", "2i", 0.0532, 0.3275, 0.7907], ["H", "2i", 0.0694, 0.0621, 0.0506], ["H", "2i", 0.1295, 0.5141, 0.8685], ["H", "2i", 0.1311, 0.6394, 0.9636], ["H", "2i", 0.1706, 0.0015, 0.3983], ["H", "2i", 0.1508, 0.7416, 0.1395], ["H", "2i", 0.1294, 0.109, 0.5242], ["H", "2i", 0.2417, -0.0037, 0.136], ["H", "2i", 0.2669, 0.6297, 0.8036], ["H", "2i", 0.277, 0.5255, 0.2414], ["H", "2i", 0.2437, 0.7724, 0.3895], ["H", "2i", 0.2997, 0.2573, 0.9182], ["H", "2i", 0.3149, 1.0103, 0.7648], ["H", "2i", 0.3686, 0.9742, 0.466], ["H", "2i", 0.3542, 0.3715, 0.0006], ["H", "2i", 0.3904, 0.2737, 0.5083], ["H", "2i", 0.3659, 0.794, 0.6089], ["H", "2i", 0.3357, 0.8729, 0.8641], ["H", "2i", 0.4254, 0.7158, 0.2394], ["H", "2i", 0.4392, 0.6093, 0.3652], ["H", "2i", 0.4884, 0.194, -0.0067], ["H", "2i", 0.4579, 0.3652, 0.3728], ["H", "2i", 0.4672, -0.0097, 0.862], ["Pb", "2i", 0.1251, 0.5581, 0.5942], ["Si", "2i", 0.1234, 0.2528, 0.1433], ["Si", "2i", 0.3518, 0.1725, 0.328], ["C", "2i", 0.0524, 0.7178, 0.2282], ["C", "2i", 0.1005, 0.0785, 0.1351], ["C", "2i", 0.1242, 0.6205, 0.8722], ["C", "2i", 0.1841, 0.6212, 0.2984], ["C", "2i", 0.2466, 0.0527, 0.4395], ["C", "2i", 0.3316, 0.6831, 0.3248], ["C", "2i", 0.3374, 0.2704, 0.0011], ["C", "2i", 0.4229, 0.9344, 0.8037], ["C", "2i", 0.4689, 0.2632, 0.4077], ["O", "2i", 0.0497, 0.5902, 0.412]], "relaxed_in": "r²SCAN+rVV10", "starting_structure": "a measured one from the Crystallography Open Database"}, "values": {"filled_shells": {"N 2p": {"electrons_per_atom": 4.5, "centre_eV": -2.26, "lower_mark_eV": -6.6, "upper_mark_eV": -0.1}, "H 1s": {"electrons_per_atom": 0.6, "centre_eV": -4.62, "lower_mark_eV": -8.4, "upper_mark_eV": -2.9}, "Pb 6s": {"electrons_per_atom": 1.8, "centre_eV": -5.87, "lower_mark_eV": -8.5, "upper_mark_eV": -1.0}, "Pb 6p": {"electrons_per_atom": 1.1, "centre_eV": -2.2, "lower_mark_eV": -5.9, "upper_mark_eV": -0.3}, "Si 3p": {"electrons_per_atom": 1.4, "centre_eV": -3.05, "lower_mark_eV": -7.2, "upper_mark_eV": -1.6}, "C 2p": {"electrons_per_atom": 3.4, "centre_eV": -4.22, "lower_mark_eV": -6.2, "upper_mark_eV": -1.8}, "O 2p": {"electrons_per_atom": 4.7, "centre_eV": -3.18, "lower_mark_eV": -7.7, "upper_mark_eV": -0.9}}, "shares_within_0.3_eV_of_the_valence_band_top_percent": {"N 2p": 55, "C 2p": 23, "O 2p": 6, "Pb 6p": 4, "Pb 6s": 3, "H 1s": 3, "the rest": 7}, "shares_within_0.3_eV_of_the_conduction_band_bottom_percent": {"Pb 6p": 75, "C 2p": 4, "H 1s": 4, "N 2p": 3, "O 2p": 1, "Si 3p": 1, "the rest": 12}, "shares_of_the_highest_filled_state_percent": {"N 2p": 47, "C 2p": 22, "O 2p": 10, "Pb 6p": 7, "Pb 6s": 6, "H 1s": 2, "the rest": 6}, "shares_of_the_lowest_empty_state_percent": {"Pb 6p": 75, "H 1s": 4, "C 2p": 4, "N 2p": 3, "Si 3p": 1, "O 2p": 1, "the rest": 12}}, "ground_state": {"method": "r²SCAN+rVV10", "program": "our DFT code", "energy_above_hull_meV_per_atom": 122, "magnetic_order": "none"}, "notes_on_the_results": {"notes": ["The remaining notes are on the crystal's structure and ground state.", "Its volume ends 5% smaller than in the measured structure from which it began. The calculation leaves out thermal and zero-point expansion."]}, "run_times": {"this_property": ["Our DFT code, r²SCAN+rVV10 single point with density of states (78 atoms, 36 k-points, 324-point k-mesh for the density of states): 3.0 min on 16 vCPUs (AMD EPYC)."]}}